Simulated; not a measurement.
{"formula": "C16H13BN2", "space_group": "P2_1", "property": "spin–orbit splittings at the band edges", "method": {"name": "r²SCAN with spin–orbit coupling", "program": "dft", "known_error": "In our tests on 11 semiconductors with no atom heavier than tellurium, r²SCAN's split-off energies were typically 5% under the measured ones (in Carrier and Wei, arXiv:cond-mat/0403409), while its gaps are usually too narrow, and its spin splittings have had only one test against measurement (Sakano et al., arXiv:1205.3005)."}, "notes": ["The bands, and so the gap, were made self-consistent with spin–orbit coupling, with no atom moved.", "Coordinates of k are in the reciprocal axes of the conventional cell.", "The remaining notes are on the crystal's structure and ground state.", "In a crystal of molecules, the gap in r²SCAN+rVV10 was typically 35 to 45% narrower than by G₀W₀ in our tests."], "structure": {"cell": {"a": 10.722, "b": 5.34, "c": 11.352, "beta": 115.92}, "sites": [["C", "2a", 0.0048, -0.0104, 0.2626], ["C", "2a", 0.0544, 0.3996, 0.4267], ["C", "2a", 0.0734, 0.8739, 0.6814], ["C", "2a", 0.0984, 0.6684, 0.7642], ["C", "2a", 0.1324, 0.0174, 0.3704], ["C", "2a", 0.1605, 0.2233, 0.4548], ["C", "2a", 0.1822, 0.7147, 0.1019], ["C", "2a", 0.2055, 0.525, 0.191], ["C", "2a", 0.274, 0.0697, 0.0222], ["C", "2a", 0.2917, 0.8752, 0.1127], ["C", "2a", 0.3373, 0.4858, 0.2941], ["C", "2a", 0.3835, 0.2204, 0.0362], ["C", "2a", 0.4258, 0.8387, 0.2184], ["C", "2a", 0.4468, 0.6394, 0.3082], ["C", "2a", 0.4632, 0.5, 0.7684], ["C", "2a", 0.485, 0.6885, 0.8591], ["H", "2a", 0.0127, 0.3302, 0.8014], ["H", "2a", 0.0707, 0.5629, 0.4886], ["H", "2a", 0.0801, 0.743, 0.0218], ["H", "2a", 0.1219, 0.4004, 0.1822], ["H", "2a", 0.1524, 1.0165, 0.702], ["H", "2a", 0.1964, 0.6499, 0.8506], ["H", "2a", 0.172, 0.0987, 0.9425], ["H", "2a", 0.2106, 0.8748, 0.3866], ["H", "2a", 0.2591, 0.5788, 0.6585], ["H", "2a", 0.3553, 0.3303, 0.3608], ["H", "2a", 0.3695, 0.3697, 0.9669], ["H", "2a", 0.4011, 0.814, 0.8485], ["H", "2a", 0.411, 0.9544, 0.5337], ["B", "2a", 0.3062, 0.2615, 0.5717], ["N", "2a", 0.3348, 0.4612, 0.6629], ["N", "2a", 0.4207, 0.1028, 0.5923]], "relaxed_in": "r²SCAN+rVV10", "starting_structure": "a measured one from the Crystallography Open Database"}, "values": {"r²SCAN_gap_without_the_coupling_eV": 2.26, "r²SCAN_gap_with_the_coupling_eV": 2.26, "valence_top_at": "near k = (0.24, 0.5, 0.24)", "conduction_bottom_at": "near k = (0.5, 0.42, −0.5)", "valence_spin_splitting_meV": 0, "conduction_spin_splitting_meV": 0}, "ground_state": {"method": "r²SCAN+rVV10", "program": "dft", "energy_above_hull_meV_per_atom": 155, "magnetic_order": "none"}, "notes_on_the_results": {"notes": ["Without the coupling, neither edge is a threefold level that lies clear of the other bands, so no split-off energy is given.", "Spins at the valence edge: the band's two branches lie within 1 meV of each other. The edge lies 0.168 Å⁻¹ from the zone-boundary point k = (0.5, 0.5, 0), where time reversal makes them meet, and 1.3 meV higher than the band there. That is more than the splitting, so the edge has been moved by something else, and no linear coefficient describes it.", "Spins at the conduction edge: the band's two branches lie within 1 meV of each other. The edge lies 0.098 Å⁻¹ from the zone-boundary point k = (0.5, 0.5, −0.5), where time reversal makes them meet, and 17 meV lower than the band there. That is more than the splitting, so the edge has been moved by something else, and no linear coefficient describes it.", "The remaining notes are on the crystal's structure and ground state.", "Its volume ends 6% smaller than in the measured structure from which it began. The calculation leaves out thermal and zero-point expansion."]}, "run_times": {"this_property": ["r²SCAN single point, 2 runs (64 atoms): 16 s (24 k-points) and 16 s (64 k-points) on 16 vCPUs.", "r²SCAN single point with band energies, 3 runs (64 atoms, 24 k-points): from 31 s (bands at 61 k-points) to 65 s (bands at 53 k-points) on 16 vCPUs, summing to 2.6 min.", "r²SCAN+SOC single point with band energies (64 atoms, 24 k-points, with a search for the band edges over many further k-points): 4.8 min on 16 vCPUs (Intel Xeon).", "Together these used 2.1 vCPU-hours."]}}